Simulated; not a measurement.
{"formula": "SnO2", "space_group": "P4_2/mnm", "property": "point defect", "of": {"defect": "Ga on Sn's site"}, "method": {"name": "HSE06 supercell at one k-point, with the atoms relaxed from where r²SCAN left them after a search in PBEsol, and corrected for its size, with r²SCAN's changes of energy in a larger supercell of 144 atoms", "program": "VASP 6.6.1, with our DFT code for the band gap and the permittivities, and pydefect 0.10.1 for the correction", "known_error": "Only two deep acceptors' levels were checked, which were 0.06 and 0.13 eV deeper than measured; it binds localised holes less deeply than our study in r²SCAN, by up to 2 eV in the widest gaps; those tests had no larger supercell and no relaxation in the hybrid."}, "notes": ["Charges from +1 to −1 were calculated, in a supercell of 72 atoms whose images lie 9.5 Å apart. There, at one mean-value k-point, away from Γ, VASP relaxed eleven defect structures with PBEsol, and then, with r²SCAN, the best at each charge that the defect held. A relaxation stops, often at its first step in the second functional, once it is predicted to gain under 4 meV more in the first or 8 meV in the second, and that gain is counted. One that runs out of steps may have up to 50 meV left. The size correction (after Kumagai and Oba) uses a static permittivity of 9.6 to 11.9 by axis.", "This Ga has no valence electron left to give once the defect's charge is −1, so at +1 the further holes are on the host's atoms, some of which may have formed a new bond. Only the nearest neighbours are listed, so longer bonds may be left out.", "The remaining notes are on the crystal's structure and ground state.", "The gap of an oxide of Zn, Cd, In or tetravalent Sn in r²SCAN is often half the real one."], "caution": "Some of these results are doubtful; see the notes after them.", "structure": {"cell": {"a": 4.76, "c": 3.201}, "sites": [["Sn", "2a", 0, 0, 0], ["O", "4f", 0.3059, 0.3059, 0]], "relaxed_in": "r²SCAN", "starting_structure": "a measured one from the Crystallography Open Database"}, "values": {"host_band_gap_eV": 2.84, "stable_charges": [1, 0, -1], "further_charges_may_be_stable": true, "transition_levels": [{"charges": "+1/0", "above_valence_band_eV": 0.44, "below_conduction_band_eV": 2.4}, {"charges": "0/-1", "above_valence_band_eV": 0.7, "below_conduction_band_eV": 2.14}], "capture_of_a_carrier": {"charge_before": 0, "captures": "electron", "zero_phonon_line_eV": 2.14, "relaxation_energy_eV": 1.25, "mean_phonon_energy_meV": 52, "huang_rhys_factor": 23.9, "classical_barrier_to_nonradiative_capture_eV": 0.16, "emission_peak_if_radiative_eV": 0.89, "emission_width_at_300_K_eV": 0.69}}, "ground_state": {"method": "r²SCAN", "program": "our DFT code", "energy_above_hull_meV_per_atom": 0, "magnetic_order": "none"}, "notes_on_the_results": {"notes": ["VASP then relaxed the perfect cell and four of the defect's structures in HSE06, on the same lattice. The perfect cell's atoms hardly moved. The valence-band top is the perfect cell's highest level, moved by r²SCAN's step from its k-point to the true top, and the gap of 2.8 eV is HSE06's by our DFT code. These values leave out spin–orbit coupling, which hardly changes the ground state's gap.", "With r²SCAN, VASP also relaxed the states that are stable or nearly so in a larger supercell, of 144 atoms whose images lie 13.5 Å apart, and corrected them likewise. That changed their energies by −0.03 eV at +1, −0.03 eV at 0 and −0.01 eV at −1. HSE06 wasn't run in that cell, and its energies at those charges are given the same changes.", "As the Fermi level rises through the gap, the defect's charge goes from +1 to 0, then −1. (+1/0) lies 0.44 eV above the valence-band top and 2.40 eV below the conduction-band bottom. (0/−1) lies 0.70 eV above the valence-band top and 2.14 eV below the conduction-band bottom.", "Counting from the valence-band top, the study from r²SCAN's energies, in the same gap, has (0/−1) at 0.95 eV. That study's energy at a charge of 0 isn't plain r²SCAN's, whose self-interaction tends to spread a carrier. The trapped hole's energy is taken from its orbital, as calculated in the same structure without that carrier.", "At a charge of −1, it has 6 O at 2.02 Å, where Sn had 6 O at 2.06 Å. At a charge of 0, with one unpaired electron and 81% of the atoms' spin on one O, it has 6 O at 1.91 to 2.16 Å, where Sn had 6 O at 2.06 Å. At a charge of +1, it has 6 O at 1.86 to 2.26 Å, where Sn had 6 O at 2.06 Å, and lies 0.3 Å off the site, and one O atom has moved 1.1 Å off its site.", "The defect's own relaxation in HSE06 gained 0.06 eV at +1, 0.03 eV at 0 and 0.01 eV at −1. With self-interaction taken out, the study in r²SCAN traps a hole 0.95 eV from the valence-band top, at a charge of 0. Methods can differ by half an eV or more on such a carrier, even on one structure.", "At a charge of 0 the defect can capture an electron from the conduction-band bottom, which frees 2.14 eV. The atoms then move, by 2.8 amu^½ Å in mass-weighted distance, and give 1.25 eV to phonons, so the emission peaks at 0.89 eV. Of that relaxation, 0.32 eV is the correction for the cell's size, mostly for the ions' polarisation beyond it. The motion and its forces are only those within the cell. By the forces that set off that motion, the phonons' mean energy is 52 meV, and so the Huang–Rhys factor is 24. That makes the band 0.60 eV wide at half its height in the cold, and 0.69 eV at 300 K. The two states' parabolas cross 0.16 eV up, which is the classical barrier to capture without light. Any error in HSE06's gap passes into these energies. Stiff modes rule the phonons' mean energy, so the Huang–Rhys factor is a lower bound. In our one test, HSE06 put the emission of C in GaN 0.6 eV too low.", "No starting structure put a second hole into the first one's distortion, so a state with two may lie lower than any here, which would deepen its level or add one.", "In the study in r²SCAN, the last hole at a charge of +1 is bound hardly more deeply, if at all, than one that traps itself in the perfect crystal, which gains 0.19 eV with its self-interaction avoided. So it may belong or pass to the host, and that charge may not be stable. HSE06 often makes so wide a gap too narrow, by a few tenths of an eV or, in the widest, by over 2 eV, so levels may lie further from one edge or both than is given, and one just inside the true gap may be missed."]}, "run_times": {"this_property": ["Our DFT code, r²SCAN single point (6 atoms, 175 k-points): 2 s on 4 vCPUs (AMD EPYC).", "Our DFT code, HSE06 single point (6 atoms, 175 k-points): 9 s on 16 vCPUs (AMD EPYC).", "Our DFT code, r²SCAN single point with band energies (6 atoms, 250 k-points, bands at 4 k-points): 5 s on 4 vCPUs (AMD EPYC).", "Our DFT code, r²SCAN DFPT Γ-point phonons, permittivity and Born charges with their ground state (6 atoms, 192 k-points, further k-points of its own for the field's response): 4 s on one H100 GPU.", "pydefect, finite-size charge corrections, 21 runs: 2 to 3 s each on 4 vCPUs, summing to 46 s.", "Its runs, timed or not, include those on the perfect crystal, and the semilocal search for the defect's structures."]}}